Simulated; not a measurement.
{"formula": "Cu3Ni4ZrO12", "space_group": "Im-3", "property": "Bader charges", "method": {"name": "r²SCAN+U (U = 3 eV on Cu and 2.4 eV on Ni), with Bader's analysis of the density", "program": "our DFT code", "known_error": "In our tests on over 100 crystals, our DFT code's and VASP's mean charges of an element differed by 0.01 e in the median, and by about 0.3 e at most, in perchlorates, where our DFT code's match a calculation with all the electrons."}, "notes": ["A Bader charge is not an oxidation state: in a salt it's usually smaller, and in an alloy it also counts how the atoms share the space.", "Our own script averages the atoms' charges, and gives any maximum of the density on a bond between two like atoms of a non-metal or metalloid to those atoms.", "Electrons between the atoms, as in an electride, count as an atom's unless the density has a maximum there.", "The remaining notes are on the crystal's structure and ground state.", "r²SCAN+U can choose the wrong magnetic order, or give one to a crystal that really has none."], "caution": "The crystal's structure or ground state is in some doubt; see the notes after the results.", "structure": {"cell": {"a": 7.162}, "sites": [["Cu", "6b", 0, 0.5, 0.5], ["Ni", "8c", 0.25, 0.25, 0.25], ["Zr", "2a", 0, 0, 0], ["O", "24g", 0, 0.1671, 0.2963]], "relaxed_in": "r²SCAN+U (U = 3 eV on Cu and 2.4 eV on Ni)", "starting_structure": "a calculated one from the Open Quantum Materials Database"}, "values": {"mean_charges_e": {"Cu": 1.25, "Ni": 1.48, "Zr": 2.65, "O": -1.03}, "mean_basin_volumes_Å3": {"Cu": 9.2, "Ni": 7.0, "Zr": 10.2, "O": 9.8}}, "ground_state": {"method": "r²SCAN+U", "program": "our DFT code", "energy_above_hull_meV_per_atom": 93, "magnetic_order": "ferromagnetic"}, "notes_on_the_results": {"notes": ["The remaining notes are on the crystal's structure and ground state.", "The Ni ions lie on a symmetry axis and, by a rough count from the net moment, may have their d level partly filled, and no run started from a Jahn–Teller distortion that alternates from ion to ion. So r²SCAN+U could have missed a gap that needs such a distortion, or an order of the orbitals or charges.", "The crystal comes out as a metal with its U, which suits insulators: a U favours moments, and an order of charges or orbitals that would open a gap can be missed."]}, "run_times": {"this_property": ["Our DFT code, r²SCAN+U single point with Bader charges (20 atoms, 8×8×8 k-mesh, spin-polarised): 30 s on 16 vCPUs (AMD EPYC)."]}}